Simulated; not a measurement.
{"subject": "Diffusion of one Cu adatom on Pt(111) under 3% of biaxial tension", "series": ["Adatoms on Pt(111) under 3% of biaxial tension, in which the adatom changes", "Cu adatoms on Pt(111), under strain, in which the biaxial strain changes"], "substrate": "The cell has Pt₆₄ and one adatom, in 11.42 × 11.42 Å at 60°, and is 22.3 Å high. It was cut from the fcc crystal (a = 3.918 Å in PBEsol), with close-packed rows along x, and its lowest 32 atoms are held. The clean slab was relaxed in each semilocal method, also from one random shake, which found nothing lower by over 0.02 eV. No other reconstruction was tried, whatever the real face does.", "method": {"PBEsol": "Plane-wave PAW in the DFT code, with a cutoff of 420 eV (the middle of a smooth one), 3 × 3 k-points centred on Γ, Gaussian smearing of 0.15 eV extrapolated to zero, and a dipole correction. Sites and saddles were run without spin, unless a test of each found a lower magnetic state. Each site and saddle is converged to 0.03 eV/Å on DFT's own forces, and each saddle's DFT curvature along its path is negative or nearly zero, unless a doubt says otherwise. Forces had an SCF tolerance of 1e-6 eV an atom, which is looser than the default. Each energy had the default, and the program's search for lower electronic states. In a magnetic slab that search keeps the order of the slab's moments.", "r²SCAN+rVV10": "Converged in the same way at its own lattice constant (+0.2%), with a cutoff of 570 eV. Its points began at PBEsol's, and it had no search of its own for other sites or paths.", "RPBE": "Converged in the same way at its own lattice constant (+1.9%), with a cutoff of 420 eV. Its points began at PBEsol's, and it had no search of its own for other sites or paths.", "search": "The learned potential PET-MAD-S v1.6.0 and then PET-OMAD-S v1.0.0, corrected to this case's 11 PBEsol points, proposed the structures. From 6 unlike places it found 2 sites and traced 2 paths between sites, and 4 exchanges with one surface atom, of which DFT followed the lowest if it came within about 0.6 eV of the hops. Every energy here is DFT's, but which sites a saddle joins, and the stability of each point in other directions, rest on that corrected potential. An exchange that DFT didn't follow can still end far below the adatom's lowest site.", "left_out": "The energies have no zero-point or thermal part, and no spin–orbit coupling. The cell is neutral, and the surface has no defects but those named."}, "known_errors": ["No measurement on a strained, capped, alloyed or partly covered metal was compared. Against 87 measured barriers on flat faces, mostly of metals, r²SCAN+rVV10's median error is 26% (0.08 eV), more often too high than too low, which misses our mark of 20%. Between cases that share an adatom or a substrate and differ by over 0.1 eV, it has the right order in 169 of 186 pairs, with a mean error of 47% of the mean difference. The measurements have errors too, and those of different laboratories sometimes differ severalfold. On the 67 that all three have, the median errors are 25% in r²SCAN+rVV10, 26% in PBEsol and 19% in RPBE.", "Against 26 measured adsorption energies of metal atoms, nearly all on metals, r²SCAN+rVV10's median error is 26% (0.53 eV; always guessing the measured median gives 15%), and it binds too strongly in 21. That misses our mark of 10%.", "A harder search from other starts, begun on another potential, was made for 24 random cases of this sort. It changed none of 31 barriers by over 0.03 eV, and 2 more had a value in only one of the searches. Rearranged structures are only met by chance, and it met one over 0.1 eV below the usual search's lowest in 1 of those cases. In one its lowest site was 1.6 eV (20%) higher.", "In 15 random cases on flat metals, two more layers with a finer k-mesh and more vacuum changed barriers by a mean of 0.01 eV (2% of their mean size) and at most 0.03 eV, and adsorption energies by a mean of 0.04 eV (1% or less of their mean size) and at most 0.14 eV. In 1 case the larger cell gave no barrier. In one more the two cells' lowest sites were unlike structures, 2.8 eV apart.", "In 11 random cases on flat metals, a wider cell changed barriers by a mean of 0.01 eV (3% of their mean size) and at most 0.07 eV, and adsorption energies by a mean of 0.04 eV (1% of their mean size) and at most 0.11 eV. In one more the two cells' lowest sites were unlike structures, 1.1 eV apart."], "meanings": "An adsorption energy is from the clean slab and the free atom, and is negative where the atom binds. A barrier for hopping is the highest saddle on the lowest route that was found from the adatom's lowest site to a copy of it, less that site's energy. A structure counts as rearranged, and not as a site, if an atom of the slab has left its place, or if the adatom lies over 2 Å below where it would touch the slab from above (by covalent radii).", "doubts": ["Some of these results are doubtful; see the notes after them."], "energies_eV": {"barrier for hopping, in the easiest direction": {"PBEsol": 0.205, "r²SCAN+rVV10": 0.207, "RPBE": 0.177}, "adsorption energy": {"PBEsol": -3.747, "r²SCAN+rVV10": -3.821, "RPBE": -2.907}}, "agreement_between_methods": ["The barrier for hopping spans 0.030 eV among these 3 methods, or 15% of their mean size.", "The adsorption energy spans 0.914 eV among these 3 methods, or 26% of their mean size.", "They agree on the sign of each energy that more than one of them gives."], "rates_per_second": {"about": "At 25, 100, 250 and 400 °C, for crossing one copy of that saddle from the site that its barrier counts from, by transition-state theory with no tunnelling or recrossing. Every method takes PBEsol's prefactors, which treat the adatom alone, on a held slab, as a quantum harmonic oscillator. The prefactors haven't been checked against measurements, and an error of 0.1 eV in a barrier changes a rate 49-fold at 25 °C and 5.6-fold at 400 °C.", "hopping, in the easiest direction": {"prefactor": "2.7e12, 2.7e12, 2.7e12, 2.7e12 (from vibrations of 3.7, 3.7 and 5.8 THz at the site, and 5.0 and 5.9 THz across the saddle)", "PBEsol": "9.2e8, 4.6e9, 2.8e10, 7.8e10", "r²SCAN+rVV10": "8.5e8, 4.3e9, 2.7e10, 7.6e10", "RPBE": "2.7e9, 1.1e10, 5.3e10, 1.3e11", "fastest_over_slowest": "3.2, 2.5, 1.9, 1.7"}}, "routes_in_PBEsol": {"barrier for hopping, in the easiest direction": "Routes of this height span the whole plane. On the corrected potential one of them has 2 moves, of 1.6 and 1.6 Å, and advances by (1.4, -2.5) Å."}, "sites_and_saddles_in_PBEsol": {"lowest site": {"place": "an fcc hollow (above no atom of the second layer)", "nearest_neighbours_A": "3 Pt at 2.46", "height_over_the_clean_slab's_outermost_atom_A": 1.73, "most_displaced_atom_of_the_slab": "Pt, by 0.12 Å", "adatom's_Bader_charge_e": 0.31, "adatom's_Hirshfeld_moment_muB": 0.0, "change_in_the_work_function_eV": -0.42, "atoms_around_the_adatom_A": "Cu 0.00 0.00 0.00; Pt -1.52 -0.88 -1.71; Pt 0.00 1.76 -1.71; Pt 1.53 -0.88 -1.71; Pt 0.00 -3.31 -1.73; Pt -2.86 1.65 -1.73; Pt 2.86 1.65 -1.73"}, "saddle of the hop": {"energy_over_the_lowest_site_eV": 0.205, "place": "a bridge", "nearest_neighbours_A": "2 Pt at 2.39", "height_over_the_clean_slab's_outermost_atom_A": 1.74, "most_displaced_atom_of_the_slab": "Pt, by 0.20 Å", "adatom's_Bader_charge_e": 0.32, "adatom's_Hirshfeld_moment_muB": 0.0, "change_in_the_work_function_eV": -0.42, "adatom's_rough_share_of_the_motion_along_the_path": 0.95, "atoms_around_the_adatom_A": "Cu 0.00 0.00 0.00; Pt 0.86 1.38 -1.75; Pt -0.77 -1.44 -1.75; Pt -2.05 1.18 -1.68; Pt 2.13 -1.23 -1.69; Pt -0.65 0.38 -3.87; Pt -0.67 3.72 -1.74; Pt -3.56 -1.28 -1.74"}, "other site 1": {"energy_over_the_lowest_site_eV": 0.077, "place": "an hcp hollow (above an atom of the second layer)", "nearest_neighbours_A": "3 Pt at 2.46", "height_over_the_clean_slab's_outermost_atom_A": 1.73, "most_displaced_atom_of_the_slab": "Pt, by 0.12 Å", "adatom's_Bader_charge_e": 0.32, "adatom's_Hirshfeld_moment_muB": 0.0, "change_in_the_work_function_eV": -0.4, "atoms_around_the_adatom_A": "Cu 0.00 0.00 0.00; Pt -1.53 0.88 -1.71; Pt 1.53 0.88 -1.71; Pt 0.00 -1.77 -1.71; Pt 0.00 3.30 -1.73; Pt -2.86 -1.65 -1.73; Pt 2.86 -1.65 -1.73; Pt 0.00 0.00 -3.85"}}, "clean_surface": {"work_function_eV": {"PBEsol": 5.74, "r²SCAN+rVV10": 5.69, "RPBE": 5.46}, "top_layer's_d_band_centre_from_the_Fermi_level_eV": {"PBEsol": {"Pt": -2.2}}, "largest_Hirshfeld_moment_of_an_atom_muB": {"PBEsol": 0.0, "r²SCAN+rVV10": 0.39, "RPBE": 0.0}}, "free_atom": {"moment_muB": {"PBEsol": 1.0, "r²SCAN+rVV10": 1.0, "RPBE": 1.0}}, "notes_on_the_results": {"doubts": ["For the clean slab, the program warned in RPBE that it couldn't rule out a lower magnetic state.", "The clean slab is magnetic in r²SCAN+rVV10 (up to 0.39 μB on an atom), but not in PBEsol and RPBE. That magnetism may be an error of the functional, which its values then carry."]}, "run_times": ["r²SCAN+rVV10 relaxation of a bulk metal in the DFT code (1 atoms): 10 s on 8 vCPUs (AMD EPYC).", "r²SCAN+rVV10 relaxation of a clean slab (64 atoms): 1,389 s on 16 vCPUs (AMD EPYC).", "PBEsol relaxation of a bulk metal in the DFT code (1 atoms): 7 s on 8 vCPUs (AMD EPYC).", "PBEsol relaxation of a clean slab, 2 runs (64 atoms): 61 to 450 s each on 16 vCPUs (AMD EPYC 9755).", "search for sites and paths on the learned potential PET-MAD-S v1.6.0 (65 atoms): 185 s on 8 vCPUs (AMD EPYC).", "PBEsol single points that steer the search in the DFT code, 2 runs (65 atoms): 10 to 15 s each on one H100.", "search for sites and paths on the learned potential PET-OMAD-S v1.0.0, corrected to the DFT points so far, 2 runs (65 atoms): 78 to 127 s each on 8 vCPUs (AMD EPYC).", "PBEsol points that settle a minimum, and its search for lower states, in the DFT code, 2 runs (65 atoms): 29 to 41 s each on one H100.", "PBEsol points that settle a saddle, and its search for lower states, in the DFT code (65 atoms): 32 s on one H100.", "PBEsol single point of a clean slab, with the search for lower states, in the DFT code (64 atoms): 286 s on 16 vCPUs (AMD EPYC).", "PBEsol states of a free atom in the DFT code (1 atoms): 11 s on 8 vCPUs (AMD EPYC).", "PBEsol single points for the adatom's vibrations in the DFT code, 2 runs (65 atoms): 20 to 25 s each on one H100.", "r²SCAN+rVV10 single point of a clean slab, with the search for lower states, in the DFT code (64 atoms): 1,028 s on 16 vCPUs (AMD EPYC 9755).", "r²SCAN+rVV10 states of a free atom in the DFT code (1 atoms): 40 s on 8 vCPUs (AMD EPYC).", "r²SCAN+rVV10 points that settle a minimum, and its search for lower states, in the DFT code, 2 runs (65 atoms): 39 to 40 s each on one H100.", "r²SCAN+rVV10 points that settle a saddle, and its search for lower states, in the DFT code (65 atoms): 48 s on one H100.", "RPBE relaxation of a bulk metal in the DFT code (1 atoms): 8 s on 8 vCPUs (AMD EPYC).", "RPBE relaxation of a clean slab, 2 runs (64 atoms): 93 to 1,305 s each on 16 vCPUs (AMD EPYC 9755, Intel Xeon).", "RPBE single point of a clean slab, with the search for lower states, in the DFT code (64 atoms): 1,497 s on 16 vCPUs (Intel Xeon 6975P-C).", "RPBE states of a free atom in the DFT code (1 atoms): 11 s on 8 vCPUs (AMD EPYC).", "RPBE points that settle a minimum, and its search for lower states, in the DFT code, 2 runs (65 atoms): 27 to 33 s each on one H100.", "RPBE points that settle a saddle, and its search for lower states, in the DFT code (65 atoms): 32 s on one H100."]}